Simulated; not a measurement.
{"material": "Hf₂Pd on BP(001)", "family": "metallic compounds on III–V and II–VI semiconductors", "design": {"semiconductor": "BP", "face": "(001)", "contact": "Hf2Pd"}, "name": "Hf₂Pd on BP(001)", "semiconductor": "BP", "semiconductor_face": "(001)", "contact": "Hf2Pd", "contact_structure": "relaxed from COD 1522586", "contact_space_group": "I4/mmm", "spin": "none, so any magnetic order is left out", "terminating_element": null, "segregated_element": null, "method": "Periodic cells of alternating semiconductor and contact, each with two interfaces and its own orientation of the contact, which takes the strain. The learned potential PET-MAD chose each cell's endings and arrangement. Our DFT code then relaxed all but the semiconductor's middle in r²SCAN (PAW, 480 eV). A barrier joins r²SCAN's Fermi level to the bulk's HSE06 band edges through the electrostatic potential in that middle, with spin–orbit coupling in the valence edge. It and the interface energy are means of the cell's two interfaces. The interface energy is against the bulk semiconductor and the strained contact, whose strain energy is the learned potential's, at the chemical potentials given, which are in the middle of any range that is left free, and against the pure element for any added atoms. That with no reservoir has each cell at the potentials that favour it least, of those that the two crystals allow. A relaxation has settled once its forces are under 0.12 eV/Å and the next step promises under 0.03 eV, or once they are under 0.35 eV/Å and two steps have gained under 0.03 eV.", "check_against_measurements": {"summary": "This method failed its comparison with measurements on such contacts. Against 47 published barriers of cleanly laid contacts on III–V crystals, nearly all pure metals and two on an antimony-covered face, it was 0.30 eV off (root mean square), and 0.19 eV too low on average. The difference between two contacts on one crystal was 0.22 eV off, which is worse than the 0.17 eV of predicting none, though the difference between two semiconductors under one metal did beat that. These compounds, the ordered alloys and interface energies are unchecked. So these values are this method's, and aren't known to be a real contact's.", "properties": {}}, "notes": ["every interface is clean and at 0 K; the search lets the outer 3 to 4 Å of each crystal mix, which for a reactive metal can take up most or all of the contact, as that may be only 11 Å thick", "the search is short and can miss the lowest arrangement, and the barriers have no image lowering or band bending", "the k-mesh is shifted to leave out the zone's centre, so states at a band's very edge aren't sampled; a negative barrier means that the Fermi level lies in the band, and its size is rough", "VASP supplied the band edges' small steps from the k-mesh to the true extrema, and the spin–orbit shift"], "caution": "Some of these results are doubtful; see the notes after them.", "electron_barrier_eV": 0.76, "hole_barrier_eV": 1.19, "hse06_band_gap_eV": 1.95, "interface_energy_J_per_m2": 0.57, "interface_energy_with_no_reservoir_J_per_m2": 1.12, "values_are": "means over the cells", "cells_without_a_result": 0, "barrier_standard_error_eV": 0.11, "barrier_standard_error_is": "from these cells' scatter", "chemical_potentials_against_the_elements_eV": {"B": -0.48, "P": -0.48, "Hf": -0.39, "Pd": -0.78}, "cells": [{"contact_face": "(001)", "contact_strains_percent": [-2.0, -2.0], "area_angstrom2": 41.1, "formula": "B36Hf24P40Pd12", "electron_barrier_eV": 0.65, "hole_barrier_eV": 1.3, "interface_energy_J_per_m2": 0.68, "k_mesh": [4, 4, 1], "largest_force_eV_per_angstrom": 0.107, "relaxation_settled": true, "thickest_mixed_layer_angstrom": 0.0, "contact_atoms": 36, "contact_atoms_over_3.6_angstrom_from_the_semiconductors": 20, "structure_from_the_learned_potential": {"lattice_angstrom": [[6.409, 0.0, 0.0], [0.0, 6.409, 0.0], [-1.638, 1.675, 38.139]], "species": ["Pd", "Pd", "Pd", "Pd", "Hf", "Hf", "Hf", "Hf", "P", "P", "P", "P", "B", "B", "B", "B", "P", "P", "P", "P", "B", "B", "B", "B", "P", "P", "P", "P", "B", "B", "B", "B", "P", "P", "P", "P", "B", "B", "B", "B", "P", "P", "P", "P", "B", "B", "B", "B", "P", "P", "P", "P", "B", "B", "B", "B", "P", "P", "P", "P", "B", "B", "B", "B", "P", "P", "P", "P", "B", "B", "B", "B", "P", "P", "P", "P", "B", "B", "B", "B", "P", "P", "P", "P", "Hf", "Hf", "Hf", "Hf", "Pd", "Pd", "Pd", "Pd", "Hf", "Hf", "Hf", "Hf", "Hf", "Hf", "Hf", "Hf", "Pd", "Pd", "Pd", "Pd", "Hf", "Hf", "Hf", "Hf", "Hf", "Hf", "Hf", "Hf"], "cartesian_positions_angstrom": [[1.599, 6.312, -13.57], [1.592, 3.11, -13.571], [4.809, 3.106, -13.57], [4.801, 6.316, -13.57], [3.204, 4.709, -11.652], [3.204, 1.505, -11.651], [6.409, 4.709, -11.647], [6.409, 1.504, -11.646], [1.606, 6.338, -10.272], [1.606, 3.133, -10.272], [4.808, 3.133, -10.272], [4.808, 6.338, -10.272], [0.005, 3.207, -9.08], [0.005, 6.412, -9.08], [3.209, 3.207, -9.076], [3.21, 6.412, -9.076], [6.412, 4.809, -7.936], [6.412, 1.604, -7.936], [3.208, 1.604, -7.934], [3.208, 4.809, -7.934], [1.605, 4.808, -6.806], [1.605, 1.604, -6.806], [4.81, 1.603, -6.806], [4.81, 4.808, -6.806], [1.604, 0.001, -5.668], [1.604, 3.206, -5.668], [4.809, 0.001, -5.667], [4.809, 3.205, -5.668], [3.206, 3.205, -4.534], [3.206, 0.001, -4.534], [6.411, 3.205, -4.534], [6.411, 0.001, -4.534], [3.205, 4.807, -3.399], [3.205, 1.602, -3.399], [6.409, 4.807, -3.399], [6.409, 1.602, -3.399], [4.807, 1.602, -2.266], [4.807, 4.807, -2.266], [1.602, 1.602, -2.266], [1.602, 4.807, -2.266], [4.807, 3.205, -1.133], [4.807, 0.0, -1.133], [1.602, 3.205, -1.133], [1.602, 0.0, -1.133], [0.0, 0.0, 0.0], [0.0, 3.205, 0.0], [3.205, 0.0, 0.0], [3.205, 3.205, 0.0], [0.0, 1.602, 1.133], [0.0, 4.807, 1.133], [3.205, 1.602, 1.133], [3.205, 4.807, 1.133], [1.602, 4.807, 2.266], [1.602, 1.602, 2.266], [4.807, 4.807, 2.266], [4.807, 1.602, 2.266], [1.602, 0.0, 3.399], [1.602, 3.205, 3.399], [4.807, 0.0, 3.399], [4.807, 3.205, 3.399], [3.204, 3.206, 4.535], [3.205, 0.002, 4.533], [0.0, 3.206, 4.536], [0.0, 0.002, 4.533], [3.203, 4.81, 5.668], [3.203, 1.602, 5.668], [-0.002, 4.811, 5.668], [-0.002, 1.601, 5.668], [1.601, 4.81, 6.806], [4.805, 4.81, 6.806], [4.805, 1.603, 6.806], [1.601, 1.602, 6.806], [1.6, 3.206, 7.929], [4.805, 3.206, 7.929], [1.599, 0.001, 7.938], [4.805, 6.411, 7.938], [3.202, 3.205, 9.069], [6.407, 3.205, 9.069], [3.202, 6.409, 9.087], [6.406, 0.0, 9.087], [3.179, 1.609, 10.274], [6.383, 1.609, 10.274], [6.384, 4.797, 10.274], [3.179, 4.797, 10.274], [1.564, 6.407, 11.637], [4.769, 6.407, 11.638], [1.564, 3.202, 11.661], [4.769, 3.202, 11.662], [3.17, 1.57, 13.575], [6.378, 4.799, 13.575], [6.38, 1.568, 13.575], [3.172, 4.798, 13.575], [1.569, 3.181, 15.23], [1.57, 6.385, 15.239], [4.774, 3.18, 15.228], [4.774, 6.385, 15.237], [6.375, 4.781, 17.306], [6.375, 1.581, 17.306], [3.171, 4.781, 17.306], [3.171, 1.581, 17.306], [4.771, 6.388, 19.061], [4.771, 3.183, 19.068], [1.566, 6.388, 19.059], [1.566, 3.183, 19.065], [6.374, 4.781, 20.825], [6.374, 1.574, 20.825], [3.168, 4.781, 20.825], [3.168, 1.575, 20.825], [4.77, 6.384, 22.901], [4.77, 3.177, 22.9], [1.566, 6.382, 22.903], [1.565, 3.179, 22.902]]}, "structure_relaxed_in_r2scan": {"lattice_angstrom": [[6.409, 0.0, 0.0], [0.0, 6.409, 0.0], [-1.625, 1.64, 38.666]], "species": ["Pd", "Pd", "Pd", "Pd", "Hf", "Hf", "Hf", "Hf", "P", "P", "P", "P", "B", "B", "B", "B", "P", "P", "P", "P", "B", "B", "B", "B", "P", "P", "P", "P", "B", "B", "B", "B", "P", "P", "P", "P", "B", "B", "B", "B", "P", "P", "P", "P", "B", "B", "B", "B", "P", "P", "P", "P", "B", "B", "B", "B", "P", "P", "P", "P", "B", "B", "B", "B", "P", "P", "P", "P", "B", "B", "B", "B", "P", "P", "P", "P", "B", "B", "B", "B", "P", "P", "P", "P", "Hf", "Hf", "Hf", "Hf", "Pd", "Pd", "Pd", "Pd", "Hf", "Hf", "Hf", "Hf", "Hf", "Hf", "Hf", "Hf", "Pd", "Pd", "Pd", "Pd", "Hf", "Hf", "Hf", "Hf", "Hf", "Hf", "Hf", "Hf"], "cartesian_positions_angstrom": [[1.586, 6.353, -13.716], [1.587, 3.132, -13.716], [4.82, 3.132, -13.716], [4.821, 6.352, -13.716], [3.203, 4.795, -11.716], [3.203, 1.59, -11.715], [6.408, 4.794, -11.66], [6.408, 1.59, -11.658], [1.621, 6.398, -10.3], [1.621, 3.194, -10.3], [4.787, 3.194, -10.3], [4.787, 6.398, -10.3], [-0.001, 3.196, -9.105], [-0.001, 6.4, -9.105], [3.204, 3.196, -9.073], [3.204, 6.4, -9.074], [6.409, 4.796, -7.956], [6.409, 1.591, -7.956], [3.203, 1.59, -7.936], [3.203, 4.796, -7.935], [1.598, 4.801, -6.806], [1.598, 1.598, -6.807], [4.81, 1.598, -6.81], [4.81, 4.801, -6.808], [1.6, -0.006, -5.672], [1.599, 3.198, -5.67], [4.809, -0.006, -5.674], [4.809, 3.197, -5.672], [3.205, 3.207, -4.537], [3.205, 0.002, -4.538], [6.408, 3.207, -4.535], [6.408, 0.002, -4.536], [3.205, 4.807, -3.399], [3.205, 1.602, -3.399], [6.409, 4.807, -3.399], [6.409, 1.602, -3.399], [4.807, 1.602, -2.266], [4.807, 4.807, -2.266], [1.602, 1.602, -2.266], [1.602, 4.807, -2.266], [4.807, 3.205, -1.133], [4.807, 0.0, -1.133], [1.602, 3.205, -1.133], [1.602, 0.0, -1.133], [0.0, 0.0, 0.0], [0.0, 3.205, 0.0], [3.205, 0.0, 0.0], [3.205, 3.205, 0.0], [0.0, 1.602, 1.133], [0.0, 4.807, 1.133], [3.205, 1.602, 1.133], [3.205, 4.807, 1.133], [1.602, 4.807, 2.266], [1.602, 1.602, 2.266], [4.807, 4.807, 2.266], [4.807, 1.602, 2.266], [1.602, 0.0, 3.399], [1.602, 3.205, 3.399], [4.807, 0.0, 3.399], [4.807, 3.205, 3.399], [3.205, 3.203, 4.542], [3.205, 0.001, 4.537], [0.001, 3.202, 4.54], [0.001, 0.001, 4.536], [3.204, 4.81, 5.675], [3.204, 1.598, 5.678], [-0.002, 4.81, 5.671], [-0.001, 1.598, 5.676], [1.6, 4.808, 6.809], [4.808, 4.808, 6.809], [4.807, 1.599, 6.812], [1.601, 1.599, 6.813], [1.601, 3.205, 7.94], [4.804, 3.205, 7.94], [1.601, -0.002, 7.958], [4.804, 6.407, 7.957], [3.204, 3.203, 9.077], [6.408, 3.203, 9.076], [3.203, 6.408, 9.109], [6.408, -0.002, 9.108], [3.201, 1.619, 10.307], [6.406, 1.619, 10.306], [6.406, 4.787, 10.306], [3.201, 4.787, 10.306], [1.598, 6.406, 11.66], [4.803, 6.406, 11.66], [1.597, 3.201, 11.717], [4.802, 3.201, 11.716], [3.176, 1.568, 13.713], [6.387, 4.821, 13.712], [6.387, 1.568, 13.712], [3.175, 4.821, 13.712], [1.579, 3.193, 15.395], [1.579, 6.398, 15.425], [4.783, 3.193, 15.386], [4.784, 6.397, 15.416], [6.382, 4.785, 17.468], [6.382, 1.6, 17.468], [3.185, 4.785, 17.468], [3.185, 1.6, 17.468], [4.783, 6.394, 19.3], [4.783, 3.19, 19.356], [1.578, 6.395, 19.276], [1.579, 3.19, 19.331], [6.39, 4.798, 21.182], [6.39, 1.577, 21.182], [3.176, 4.798, 21.182], [3.176, 1.577, 21.181], [4.783, 6.392, 23.251], [4.783, 3.187, 23.23], [1.578, 6.392, 23.265], [1.578, 3.187, 23.245]]}}, {"contact_face": "(001)", "contact_strains_percent": [-2.0, -2.0], "area_angstrom2": 51.3, "formula": "B50Hf28P58Pd15", "electron_barrier_eV": 0.86, "hole_barrier_eV": 1.08, "interface_energy_J_per_m2": 0.46, "rough_electron_barriers_at_the_semiconductors_upper_and_lower_faces_from_the_field_in_its_middle_eV": [0.8, 0.93], "k_mesh": [4, 4, 1], "largest_force_eV_per_angstrom": 0.072, "relaxation_settled": true, "thickest_mixed_layer_angstrom": 2.9, "contact_atoms": 43, "contact_atoms_over_3.6_angstrom_from_the_semiconductors": 20, "structure_from_the_learned_potential": {"lattice_angstrom": [[3.205, 6.409, 0.0], [-6.409, 3.205, 0.0], [3.032, -0.962, 41.262]], "species": ["P", "Pd", "Pd", "Pd", "Pd", "Pd", "Hf", "Hf", "Hf", "Hf", "P", "P", "P", "P", "P", "P", "B", "B", "B", "B", "B", "P", "P", "P", "P", "P", "B", "B", "B", "B", "B", "P", "P", "P", "P", "P", "B", "B", "B", "B", "B", "P", "P", "P", "P", "P", "B", "B", "B", "B", "B", "P", "P", "P", "P", "P", "B", "B", "B", "B", "B", "P", "P", "P", "P", "P", "B", "B", "B", "B", "B", "P", "P", "P", "P", "P", "B", "B", "B", "B", "B", "P", "P", "P", "P", "P", "B", "B", "B", "B", "B", "P", "P", "P", "P", "P", "B", "B", "B", "B", "B", "P", "P", "P", "P", "P", "B", "B", "B", "B", "B", "P", "P", "P", "P", "P", "Hf", "Hf", "Hf", "Hf", "P", "Pd", "Pd", "Pd", "Pd", "Pd", "Hf", "Hf", "Hf", "Hf", "Hf", "Hf", "Hf", "Hf", "Hf", "Hf", "Pd", "Pd", "Pd", "Pd", "Pd", "Hf", "Hf", "Hf", "Hf", "Hf", "Hf", "Hf", "Hf", "Hf", "Hf"], "cartesian_positions_angstrom": [[0.634, 6.349, -14.335], [-3.747, 6.938, -14.093], [-4.551, 2.752, -13.983], [0.192, 2.118, -13.953], [-1.934, 4.092, -13.798], [-1.268, 6.716, -12.844], [-1.934, 1.599, -12.431], [0.665, 4.584, -12.42], [-4.228, 4.823, -12.271], [-2.872, 8.505, -11.661], [-1.754, 4.716, -11.426], [1.542, 6.438, -10.354], [-4.797, 6.4, -10.294], [-1.63, 6.589, -10.214], [-1.609, 2.962, -10.159], [-4.7, 3.395, -10.136], [3.204, 6.408, -9.128], [0.021, 3.177, -9.092], [-0.011, 6.429, -9.099], [-3.225, 6.448, -9.077], [-3.164, 3.181, -8.99], [-0.008, 4.804, -7.975], [0.007, 1.591, -7.953], [-3.217, 8.031, -7.942], [-3.179, 4.825, -7.93], [-0.001, 7.994, -7.903], [1.59, 4.818, -6.817], [-4.797, 4.796, -6.812], [-1.589, 4.821, -6.803], [-1.592, 1.596, -6.795], [-1.614, 8.008, -6.795], [-4.803, 3.203, -5.665], [1.597, 3.205, -5.681], [1.602, 6.407, -5.663], [-1.596, 3.208, -5.672], [-1.603, 6.41, -5.662], [-0.001, 6.412, -4.53], [-3.199, 3.205, -4.535], [-3.209, 6.408, -4.536], [0.001, -0.001, -4.532], [0.002, 3.206, -4.535], [-3.205, 1.602, -3.399], [-3.205, 4.807, -3.399], [-3.205, 8.012, -3.399], [0.0, 1.602, -3.399], [0.0, 4.807, -3.399], [1.602, 4.807, -2.266], [-1.602, 1.602, -2.266], [-1.602, 4.807, -2.266], [-1.602, 8.012, -2.266], [-4.807, 4.807, -2.266], [1.602, 6.409, -1.133], [-1.602, 3.205, -1.133], [-1.602, 6.409, -1.133], [-4.807, 3.205, -1.133], [1.602, 3.205, -1.133], [-3.205, 6.409, 0.0], [0.0, 0.0, 0.0], [0.0, 3.205, 0.0], [0.0, 6.409, 0.0], [-3.205, 3.205, 0.0], [-3.205, 8.012, 1.133], [0.0, 1.602, 1.133], [0.0, 4.807, 1.133], [-3.205, 1.602, 1.133], [-3.205, 4.807, 1.133], [-1.602, 4.807, 2.266], [-1.602, 8.012, 2.266], [-4.807, 4.807, 2.266], [1.602, 4.807, 2.266], [-1.602, 1.602, 2.266], [-1.602, 6.409, 3.399], [-4.807, 3.205, 3.399], [1.602, 3.205, 3.399], [1.602, 6.409, 3.399], [-1.602, 3.205, 3.399], [-0.001, 3.206, 4.535], [0.001, 6.409, 4.536], [-3.205, 3.204, 4.536], [-3.204, 6.408, 4.534], [0.0, 0.001, 4.536], [-0.001, 4.807, 5.672], [-3.205, 1.601, 5.673], [-3.207, 4.806, 5.67], [-3.203, 8.01, 5.668], [-0.003, 1.604, 5.67], [1.607, 4.803, 6.803], [-4.811, 4.808, 6.804], [-1.607, 4.808, 6.805], [-1.602, 8.009, 6.807], [-1.603, 1.603, 6.809], [1.599, 6.4, 7.936], [-4.809, 3.206, 7.936], [-1.599, 3.211, 7.943], [-4.802, 6.408, 7.945], [-1.612, 6.405, 7.946], [-0.007, 6.4, 9.067], [-3.206, 3.212, 9.07], [3.2, 6.405, 9.07], [0.011, 3.212, 9.079], [-3.211, 6.405, 9.103], [-0.013, 8.006, 10.157], [0.006, 1.602, 10.176], [-3.225, 8.02, 10.228], [-0.003, 4.811, 10.236], [-3.192, 4.794, 10.249], [-1.616, 1.608, 11.25], [-1.598, 7.999, 11.3], [-4.822, 4.783, 11.344], [1.586, 4.849, 11.411], [-1.585, 4.781, 11.423], [-4.746, 3.15, 12.45], [-4.716, 6.37, 12.504], [1.679, 6.564, 12.54], [-1.662, 6.463, 12.54], [-1.64, 3.07, 12.566], [0.002, 4.772, 13.648], [0.331, 1.377, 14.01], [-3.298, 1.723, 14.065], [-3.239, 6.538, 14.564], [1.801, 5.599, 15.317], [-2.226, 8.708, 15.823], [-3.32, 4.181, 15.89], [-0.851, 6.094, 16.13], [0.922, 3.346, 16.18], [-1.436, 1.635, 16.199], [-1.177, 3.853, 17.813], [-3.025, 6.4, 17.824], [1.482, 5.738, 17.903], [-3.651, 1.916, 17.875], [-5.526, 4.406, 17.802], [1.133, 3.482, 19.882], [-0.791, 6.055, 19.903], [-2.702, 8.617, 19.937], [-1.399, 1.596, 19.901], [-3.345, 4.169, 19.953], [-2.998, 6.397, 21.726], [1.456, 5.763, 21.664], [-3.652, 1.871, 21.619], [-5.614, 4.455, 21.691], [-1.086, 3.837, 21.71], [1.154, 3.504, 23.394], [-0.77, 6.1, 23.467], [-2.687, 8.636, 23.434], [-1.437, 1.57, 23.463], [-3.346, 4.11, 23.447], [-3.054, 6.372, 25.482], [1.452, 5.731, 25.508], [-3.639, 1.932, 25.618], [-5.591, 4.473, 25.516], [-1.052, 3.819, 25.489]]}, "structure_relaxed_in_r2scan": {"lattice_angstrom": [[3.205, 6.409, 0.0], [-6.409, 3.205, 0.0], [3.072, -0.942, 41.264]], "species": ["P", "Pd", "Pd", "Pd", "Pd", "Pd", "Hf", "Hf", "Hf", "Hf", "P", "P", "P", "P", "P", "P", "B", "B", "B", "B", "B", "P", "P", "P", "P", "P", "B", "B", "B", "B", "B", "P", "P", "P", "P", "P", "B", "B", "B", "B", "B", "P", "P", "P", "P", "P", "B", "B", "B", "B", "B", "P", "P", "P", "P", "P", "B", "B", "B", "B", "B", "P", "P", "P", "P", "P", "B", "B", "B", "B", "B", "P", "P", "P", "P", "P", "B", "B", "B", "B", "B", "P", "P", "P", "P", "P", "B", "B", "B", "B", "B", "P", "P", "P", "P", "P", "B", "B", "B", "B", "B", "P", "P", "P", "P", "P", "B", "B", "B", "B", "B", "P", "P", "P", "P", "P", "Hf", "Hf", "Hf", "Hf", "P", "Pd", "Pd", "Pd", "Pd", "Pd", "Hf", "Hf", "Hf", "Hf", "Hf", "Hf", "Hf", "Hf", "Hf", "Hf", "Pd", "Pd", "Pd", "Pd", "Pd", "Hf", "Hf", "Hf", "Hf", "Hf", "Hf", "Hf", "Hf", "Hf", "Hf"], "cartesian_positions_angstrom": [[0.592, 6.32, -14.47], [-3.746, 6.882, -14.087], [-4.628, 2.74, -13.972], [0.186, 2.104, -13.926], [-1.975, 4.052, -13.785], [-1.238, 6.7, -12.879], [-1.92, 1.475, -12.431], [0.64, 4.537, -12.511], [-4.272, 4.805, -12.241], [-2.931, 8.445, -11.612], [-1.758, 4.753, -11.43], [1.558, 6.43, -10.299], [-4.79, 6.407, -10.279], [-1.615, 6.587, -10.217], [-1.628, 3.015, -10.184], [-4.717, 3.332, -10.119], [3.196, 6.413, -9.103], [0.006, 3.191, -9.107], [-0.012, 6.427, -9.093], [-3.213, 6.449, -9.069], [-3.161, 3.186, -8.99], [-0.014, 4.807, -7.971], [0.001, 1.606, -7.958], [-3.211, 8.03, -7.928], [-3.186, 4.827, -7.927], [0.007, 7.999, -7.901], [1.589, 4.816, -6.813], [-4.804, 4.801, -6.813], [-1.593, 4.82, -6.798], [-1.59, 1.599, -6.794], [-1.607, 8.011, -6.788], [-4.804, 3.207, -5.665], [1.596, 3.206, -5.679], [1.604, 6.408, -5.665], [-1.598, 3.209, -5.67], [-1.601, 6.412, -5.659], [0.002, 6.412, -4.529], [-3.201, 3.206, -4.533], [-3.208, 6.408, -4.536], [0.001, -0.002, -4.532], [0.001, 3.206, -4.534], [-3.205, 1.602, -3.399], [-3.205, 4.807, -3.399], [-3.205, 8.012, -3.399], [0.0, 1.602, -3.399], [0.0, 4.807, -3.399], [1.602, 4.807, -2.266], [-1.602, 1.602, -2.266], [-1.602, 4.807, -2.266], [-1.602, 8.012, -2.266], [-4.807, 4.807, -2.266], [1.602, 6.409, -1.133], [-1.602, 3.205, -1.133], [-1.602, 6.409, -1.133], [-4.807, 3.205, -1.133], [1.602, 3.205, -1.133], [-3.205, 6.409, 0.0], [0.0, 0.0, 0.0], [0.0, 3.205, 0.0], [0.0, 6.409, 0.0], [-3.205, 3.205, 0.0], [-3.205, 8.012, 1.133], [0.0, 1.602, 1.133], [0.0, 4.807, 1.133], [-3.205, 1.602, 1.133], [-3.205, 4.807, 1.133], [-1.602, 4.807, 2.266], [-1.602, 8.012, 2.266], [-4.807, 4.807, 2.266], [1.602, 4.807, 2.266], [-1.602, 1.602, 2.266], [-1.602, 6.409, 3.399], [-4.807, 3.205, 3.399], [1.602, 3.205, 3.399], [1.602, 6.409, 3.399], [-1.602, 3.205, 3.399], [-0.001, 3.207, 4.533], [0.003, 6.411, 4.534], [-3.204, 3.206, 4.533], [-3.203, 6.411, 4.533], [0.001, 0.002, 4.533], [0.004, 4.809, 5.668], [-3.2, 1.605, 5.668], [-3.204, 4.81, 5.667], [-3.199, 8.014, 5.666], [-0.0, 1.606, 5.667], [1.611, 4.808, 6.799], [-4.809, 4.812, 6.8], [-1.602, 4.812, 6.8], [-1.595, 8.015, 6.801], [-1.599, 1.608, 6.806], [1.606, 6.406, 7.932], [-4.801, 3.211, 7.929], [-1.592, 3.218, 7.94], [-4.797, 6.414, 7.938], [-1.6, 6.412, 7.936], [0.0, 6.407, 9.063], [-3.2, 3.22, 9.064], [3.211, 6.409, 9.06], [0.018, 3.219, 9.075], [-3.199, 6.412, 9.085], [0.001, 8.017, 10.16], [0.019, 1.603, 10.172], [-3.211, 8.019, 10.215], [0.008, 4.821, 10.239], [-3.183, 4.813, 10.231], [-1.597, 1.606, 11.256], [-1.593, 8.013, 11.296], [-4.798, 4.802, 11.327], [1.613, 4.855, 11.402], [-1.595, 4.789, 11.412], [-4.748, 3.176, 12.43], [-4.73, 6.383, 12.508], [1.695, 6.547, 12.526], [-1.674, 6.468, 12.526], [-1.658, 3.084, 12.535], [-0.036, 4.797, 13.663], [0.323, 1.325, 14.066], [-3.313, 1.787, 14.072], [-3.237, 6.525, 14.566], [1.753, 5.606, 15.331], [-2.275, 8.724, 15.833], [-3.352, 4.176, 15.968], [-0.829, 5.999, 16.132], [0.918, 3.319, 16.192], [-1.477, 1.575, 16.212], [-1.177, 3.814, 17.832], [-3.019, 6.351, 17.86], [1.467, 5.687, 17.939], [-3.676, 1.888, 17.852], [-5.556, 4.416, 17.84], [1.119, 3.452, 19.904], [-0.798, 6.033, 19.906], [-2.702, 8.602, 19.944], [-1.434, 1.57, 19.889], [-3.349, 4.123, 19.948], [-3.035, 6.395, 21.725], [1.466, 5.722, 21.661], [-3.684, 1.857, 21.687], [-5.611, 4.414, 21.691], [-1.102, 3.833, 21.708], [1.129, 3.494, 23.391], [-0.784, 6.072, 23.471], [-2.702, 8.622, 23.495], [-1.435, 1.572, 23.468], [-3.362, 4.099, 23.448], [-3.065, 6.326, 25.455], [1.416, 5.742, 25.497], [-3.618, 1.91, 25.603], [-5.605, 4.483, 25.533], [-1.088, 3.813, 25.501]]}}], "notes_on_the_results": {"notes": ["in cells 1 and 2 the two interfaces together are rich in the semiconductor's anions, as the search could choose among a face's endings and add atoms; a real contact with fewer to draw on could have another barrier", "in 1 of its 2 cells the two crystals have mixed, so the interface isn't abrupt: the barrier there is that of the mixed layer found, and not of the contact's own crystal and face, and the interface energy includes the heat of that reaction, as far as this thin cell and short search let it go", "the search could add or remove atoms at the chemical potentials given, as if from a reservoir, and the interface energy includes what that gained; had the two crystals been their only source, with pure elements left over, the same cells would give 1.12 J/m², or less if those elements reacted in turn"]}, "run_times": ["structure search with the learned potential PET-MAD, 2 runs (112 to 151 atoms): 572 to 712 s each on 16 vCPUs (AMD EPYC).", "r²SCAN relaxation in our DFT code, 2 runs (112 to 151 atoms): 162 to 238 s each on 16 vCPUs (AMD EPYC).", "r²SCAN single point in our DFT code (112 atoms): 652 s on 16 vCPUs (Intel Xeon).", "r²SCAN single point in our DFT code (151 atoms): 203 s on 16 vCPUs (AMD EPYC)."]}